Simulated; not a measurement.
{"step": "O–H → H on another O, sought towards the channel's middle, in a cell of charge +1", "site": "one of the stack's own O atoms", "place": "3.0 Å into the amorphous Al₂O₃ from interface 2, amorphous InGaZn₄O₇ over amorphous Al₂O₃", "stack": "amorphous Al₂O₃ on amorphous InGaZn₄O₇", "series": ["a proton's hop in amorphous Al₂O₃, towards the channel's middle, in a stack of amorphous Al₂O₃ on amorphous InGaZn₄O₇, by its depth at interface 2, amorphous InGaZn₄O₇ over amorphous Al₂O₃"], "model": "The clean cell has 273 atoms and is 11.0 × 11.0 Å in the plane. It repeats 14 Å of amorphous InGaZn₄O₇ and 11 Å of amorphous Al₂O₃, with no vacuum. The periodic stack has 14 Å of amorphous InGaZn₄O₇ and 11 Å of amorphous Al₂O₃, with two abrupt interfaces and no hydrogen. Both glasses were melted and quenched together, with walls to keep their cations from mixing, on the learned potential NEP89, and then annealed on the learned potential PET-MAD, while a restraint kept the layers from polarising along the normal. This one was chosen from 10 that r²SCAN relaxed, by their energies, gaps, built-in fields and odd coordinations. r²SCAN aged it by keeping whichever of 490 local disturbances lowered it, and relaxed its atoms and its period at a fixed area. The disorder of so small a cell leaves a built-in field of about 0.6 V/nm in the amorphous Al₂O₃, in r²SCAN. It is one model of many possible local structures.", "method": "Plane-wave PAW DFT in our DFT code, with waves that fade out about a cutoff of 510 eV and end at 561, the one k-point (¼, ¼, ¼) and 0.01 eV of Gaussian smearing. A model of springs sketched routes for this step, with its possible partners and the sides from which they meet. A learned potential followed those, and proposed 2 routes. The meta-GGA r²SCAN took a single point at each one's top, and relaxed the ends of the lowest 1, with all atoms free in a fixed lattice. It ran a climbing-image nudged elastic band of five inner images on 1 of them. The screened hybrid HSE06 then relaxed that route's ends and band again. The values in the double range-separated hybrid HISS are single points on HSE06's structures. A charge's periodic images are removed by this study's own solution of Komsa and Pasquarello's model for layered dielectrics. A band edge is the bulk's in the same functional, lined up by the potential in its layer. Every functional's start, top and end were solved with a search for lower electronic states. This is one step at one site of one model, and another mechanism can be lower. The energies have no vibrations, tunnelling or temperature.", "known_errors": "Against 10 measured activation energies of H₂'s reaction with dangling bonds and of the H's loss, with zero-point terms, HSE06 was 0.35 eV off on average (16% of their size). That missed our marks, but beat predicting no change between like cases. The others' mean misses were: HISS 0.36 eV (17%), r²SCAN 0.39 eV (18%). At the Si and Ge of a channel, its barriers counted from H₂ in the gas were on average 0.33 eV too low (21%), and its energies to free an H atom 0.48 eV too high (18%). Some of the measured barriers count from H₂ dissolved in the oxide, which could move that first error by 0.1 eV (6%) either way. Those are all in Si, SiGe, SiC or SiO₂, and no other material's, passivant's or step's energy was checked. In 162 cases drawn at random, a wider search from another seed found a top over 0.1 eV lower in r²SCAN for 11, by up to 1.05 eV (65% of its barrier). In 124 cases, VASP's r²SCAN barrier on the same structures differed by 0.01 eV on average (0.9%).", "conventions": "The reaction energy is the end's less the start's. Each is this route's own local minimum, with the reactants or the products side by side, and their lowest form can lie well under it. Atoms keep their numbers in the clean stack, but for added ones and the site's own H, which follow those, and z runs across the layers. Each near atom is given in one periodic image, so a bond may cross the cell's edge. An IAO charge is an atom's charge in our DFT code's intrinsic atomic orbitals. This thin cell's gap is wider than the bulk's, so it can hold a carrier on atoms that it would leave in a thick layer.", "bonds_in_HSE06": {"broken": ["Al150–O254", "O204–H274"], "formed": ["O132–H274", "Al150–O204"]}, "barrier_eV": {"HSE06": 0.16, "HISS": 0.19, "r²SCAN": 0.14}, "reverse_barrier_eV": {"HSE06": 0.95, "HISS": 1.08, "r²SCAN": 0.94}, "reaction_energy_eV": {"HSE06": -0.79, "HISS": -0.89, "r²SCAN": -0.8}, "agreement_of_the_functionals": {"spread_of_the_barrier": "0.05 eV, or 31% of HSE06's barrier", "all_give_the_reaction_energy_one_sign": true}, "paths": {"HSE06": {"distance_along_it_angstrom": [0.0, 0.54, 0.92, 1.27, 1.65, 1.95, 2.33], "uncorrected_energy_eV": [0.0, 0.16, 0.01, -0.23, -0.58, -0.74, -0.79], "lengths_angstrom": {"O132–H274": [1.64, 1.18, 1.0, 0.97, 0.97, 0.97, 0.97], "Al150–O204": [2.74, 2.59, 2.48, 2.24, 1.95, 1.87, 1.84], "Al150–O254": [1.94, 1.95, 2.0, 2.13, 2.37, 2.55, 2.73], "O204–H274": [0.99, 1.24, 1.6, 1.87, 2.15, 2.39, 2.49]}}, "r²SCAN": {"distance_along_it_angstrom": [0.0, 0.56, 0.91, 1.28, 1.64, 1.97, 2.33], "uncorrected_energy_eV": [0.0, 0.14, 0.01, -0.24, -0.57, -0.75, -0.8], "lengths_angstrom": {"O132–H274": [1.66, 1.19, 1.01, 0.98, 0.97, 0.97, 0.97], "Al150–O204": [2.76, 2.6, 2.5, 2.25, 1.98, 1.87, 1.85], "Al150–O254": [1.94, 1.95, 1.99, 2.12, 2.33, 2.54, 2.7], "O204–H274": [1.0, 1.24, 1.59, 1.87, 2.15, 2.41, 2.51]}}}, "hydrogen's_vibrations_in_r²SCAN": {"moving_atoms_with_all_others_held": ["H274"], "harmonic_modes_per_cm": {"start": [720, 1276, 3018], "top": ["639i", 1401, 1586], "end": [826, 1020, 3453]}, "zero_point_energy_to_add_eV": {"barrier": {"H": -0.126, "D": -0.089}, "reverse_barrier": {"H": -0.143, "D": -0.101}, "reaction_energy": {"H": 0.018, "D": 0.012}}}, "rates": {"about": "Estimates as (kT/h) exp(−barrier/kT), with any zero-point term above, and with no entropy or tunnelling. They are for atoms that already lie as at that end, so the supply of a reactant isn't in them. A barrier under 0.15 eV has none, nor has a path with no top between its ends, or an end that is held or that lies over a dip. The isotope ratio is from the harmonic partition functions of the modes above. An error of 0.1 eV is a factor of 18 at 125 °C, and of 6 at 400 °C.", "reverse at 125 °C": {"log10_per_second": {"HSE06": 2.7, "HISS": 1.1, "r²SCAN": 2.8}, "spread_in_decades": 1.7, "rate_over_that_with_D_for_every_moving_H": 3.7}, "reverse at 400 °C": {"log10_per_second": {"HSE06": 7.1, "HISS": 6.1, "r²SCAN": 7.2}, "spread_in_decades": 1.1, "rate_over_that_with_D_for_every_moving_H": 2.4}}, "electrons_in_HSE06": {"gap of amorphous InGaZn₄O₇, eV": 2.47, "start": {"iao_charges": {"H274": 0.39, "O132": -0.9, "O204": -0.79}}, "top": {"iao_charges": {"H274": 0.37, "O132": -0.82, "O204": -0.87}}, "end": {"iao_charges": {"H274": 0.4, "O132": -0.73, "O204": -0.91}}}, "ends_in_HSE06": {"start": [{"atom": "H274", "bonds_angstrom": {"O204": 0.995}}, {"atom": "O132", "bonds_angstrom": {"Al177": 1.836, "Al150": 1.871, "Al173": 1.872}, "bond_angles_degrees": [91.5, 101.4, 120.5]}, {"atom": "O204", "bonds_angstrom": {"H274": 0.995, "Al156": 1.812, "Al172": 1.836}, "bond_angles_degrees": [93.0, 111.1, 155.8]}], "end": [{"atom": "H274", "bonds_angstrom": {"O132": 0.972}}, {"atom": "O132", "bonds_angstrom": {"H274": 0.972, "Al177": 1.868, "Al150": 1.99, "Al173": 2.038}, "bond_angles_degrees": [92.1, 104.7, 110.3, 112.5, 113.2, 122.2]}, {"atom": "O204", "bonds_angstrom": {"Al156": 1.775, "Al172": 1.781, "Al150": 1.845}, "bond_angles_degrees": [91.6, 117.3, 149.5]}]}, "near_atoms_in_HSE06_angstrom": {"start": {"H274": [0.22, 0.38, -0.13], "O132": [-0.32, -1.13, 0.25], "O204": [0.1, 1.16, -0.74], "Al156": [-1.53, 1.56, -0.04], "Al150": [-1.23, -1.16, -1.38], "Al173": [1.34, -1.85, -0.23], "O238": [-2.46, 0.15, -0.58], "O82": [-1.37, 1.38, 1.68], "Al172": [1.51, 1.33, -1.9], "O201": [0.25, -2.0, -1.98], "Al177": [-1.6, -2.18, 1.04], "O241": [1.97, -1.58, 1.49], "O127": [2.65, -1.05, -1.21], "O264": [2.82, 1.5, -0.65], "O196": [-1.56, -0.37, -2.97], "O254": [-1.69, -2.93, -0.76], "O227": [1.36, 0.14, -3.26], "O84": [-2.25, -1.36, 2.54], "Ga1": [-2.7, 0.39, 2.49], "O129": [-1.79, 3.29, -0.21], "O107": [1.1, -3.64, -0.29], "O240": [-0.76, -3.36, 2.06], "O266": [1.19, 2.91, -2.6]}, "top, those over 0.1 Å from the start": {"H274": [0.0, 0.0, 0.0], "O204": [0.06, 1.01, -0.72], "Al172": [1.44, 1.28, -1.83]}, "end, those over 0.1 Å from the start": {"H274": [-0.25, -0.44, 1.06], "O132": [-0.36, -1.18, 0.44], "O204": [-0.06, 0.96, -0.99], "Al156": [-1.43, 1.55, -0.02], "Al150": [-0.95, -0.61, -1.37], "O82": [-1.19, 1.2, 1.68], "O201": [0.24, -1.88, -1.82], "Al177": [-1.72, -2.32, 1.04], "O254": [-1.68, -3.11, -0.57]}}, "run_times": ["r²SCAN relaxation in our DFT code (273 atoms): 41 s on 16 vCPUs (AMD EPYC).", "r²SCAN single point with a search for lower states in our DFT code, 4 runs (273 to 274 atoms): 156 to 237 s each on 16 vCPUs (AMD EPYC).", "sketches of the reaction's routes from a model of springs: 5 s on 2 vCPUs (AMD EPYC).", "searches for saddles and their ends with a learned potential, and not DFT (274 atoms): 14 s on one shared H100.", "r²SCAN single point in our DFT code, 2 runs (274 atoms): 63 to 67 s each on 16 vCPUs (AMD EPYC, Intel Xeon).", "r²SCAN relaxation of a reaction's end in our DFT code, 2 runs (274 atoms): 121 to 141 s each on 16 vCPUs (AMD EPYC).", "r²SCAN elastic band in our DFT code (274 atoms): 844 s on 16 vCPUs (AMD EPYC).", "HSE06 relaxation in our DFT code (273 atoms): 400 s on 16 vCPUs (AMD EPYC).", "HSE06 single point with a search for lower states in our DFT code (273 atoms): 607 s on 32 vCPUs (AMD EPYC).", "HSE06 relaxation of a reaction's end in our DFT code (274 atoms): 17 s on one H100.", "HSE06 relaxation of a reaction's end in our DFT code (274 atoms): 15 s on one H200.", "HSE06 elastic band in our DFT code (274 atoms): 87 s on one H200.", "HSE06 single point with a search for lower states in our DFT code (274 atoms): 36 s on one H200.", "HSE06 single point with a search for lower states in our DFT code, 2 runs (274 atoms): 40 to 41 s each on one H100.", "HISS single point with a search for lower states in our DFT code, 3 runs (274 atoms): 52 to 55 s each on one H200.", "HISS single point with a search for lower states in our DFT code (273 atoms): 625 s on 32 vCPUs (AMD EPYC).", "r²SCAN displacements of hydrogen in our DFT code, 3 runs (274 atoms): 168 to 241 s each on 16 vCPUs (AMD EPYC)."]}